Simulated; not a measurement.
{"formula": "K2CrH2F8", "space_group": "P2_1/c", "property": "effective masses", "method": {"name": "r²SCAN+U without spin–orbit coupling or phonons, as the bare bands' conductivity masses, averaged over each edge's carriers at 300 K", "program": "The DFT code and BoltzTraP2 26.3.1"}, "notes": ["A carrier's mass is the harmonic mean over directions.", "The distance to the next band is the least at one k-point, among the states within 0.1 eV of the edge.", "A density-of-states mass is that of one band with both spins which would hold as many carriers.", "The moments are held in their order, which a real crystal may have lost at 300 K. Another order, even of nearly the same energy, can halve or double a heavy mass.", "Values are capped at 50 mₑ. A heavier mass is only rough, and the interpolation's noise can make it far too light.", "These masses can depend strongly on the U, and with the same U two codes differed by a quarter in one of our tests. Real carriers in such a crystal may hop as small polarons, which are left out.", "The remaining notes are on the crystal's structure and ground state.", "In our tests on five chlorides and bromides, the gap in r²SCAN with a U was up to 1.5 eV too narrow. We have tested no fluoride, whose gap may be several eV too narrow.", "r²SCAN+U can choose the wrong magnetic order, or give one to a crystal that really has none."], "caution": "Some of these results are doubtful; see the notes after them.", "values": {"electron_mass_mₑ": 38, "electron_masses_by_direction_mₑ": {"along a": 13, "normal to the ab plane": "over 50", "along b": "over 50"}, "electron_density_of_states_mass_mₑ": 18, "effective_density_of_conduction_states_at_300_K_per_cm3": 2e+21, "conduction_bottom_at": "Γ", "distance_to_the_next_conduction_band_of_its_spin_eV": 0.0, "distance_to_the_conduction_bottom_of_the_other_spin_eV": 1.46, "hole_mass_mₑ": "over 50", "hole_masses_by_direction_mₑ": {"along b": 43, "at 10° from c": 45, "at 10° from the normal to the bc plane": "over 50"}, "hole_density_of_states_mass_mₑ": 13, "effective_density_of_valence_states_at_300_K_per_cm3": 1.2e+21, "valence_top_at": "Γ", "distance_to_the_next_valence_band_of_its_spin_eV": 0.0, "distance_to_the_valence_top_of_the_other_spin_eV": 1.53}, "structure": {"cell": {"a": 5.223, "b": 7.996, "c": 8.448, "beta": 92.1}, "sites": [["K", "4e", 0.4249, 0.1864, 0.7094], ["Cr", "2a", 0, 0, 0], ["H", "4e", 0.1351, 0.6684, 0.0538], ["F", "4e", 0.0916, 0.2258, 0.9632], ["F", "4e", 0.1726, 0.005, 0.1888], ["F", "4e", 0.2973, 0.6087, 0.0623], ["F", "4e", 0.2848, 0.5675, 0.4059]], "relaxed_in": "r²SCAN+U (U = 1 eV on Cr)", "starting_structure": "a calculated one from the Materials Project"}, "ground_state": {"method": "r²SCAN+U", "program": "dft", "energy_above_hull_meV_per_atom": 0, "magnetic_order": "ferromagnetic", "kind_of_order_is_decided_in_this_method": false}, "notes_on_the_results": {"notes": ["Electrons, whose edge lies at Γ: 12.9 mₑ along a, 3000 normal to the ab plane and 36000 along b, with a harmonic mean of 38.4. Their density-of-states mass, that of one band with both spins which would hold as many carriers as all their valleys do, is 18.2 mₑ. Two bands of one spin meet at the edge. The other spin's edge lies about 1.46 eV higher.", "Holes, whose edge lies at Γ: 42.6 mₑ along b, 45.3 at 10° from c and 110 at 10° from the normal to the bc plane, with a harmonic mean of 54. Their density-of-states mass, that of one band with both spins which would hold as many carriers as all their valleys do, is 13.0 mₑ. At the edge's own wavevector, the next band of its spin lies 0.09 eV lower. Among the states within 0.1 eV of the edge, that vertical distance falls to zero. The other spin's edge lies about 1.53 eV lower.", "The gap of these bands, 1.46 eV, is well under HSE06's, 3.49, but HSE06 can overstate the gaps of such compounds, so either may be the nearer.", "The remaining notes are on the crystal's structure and ground state.", "The magnetic order is undecided, since the lowest states are too close to rank with confidence."], "on_the_method": {"known_error": "We have no test on magnets or on bands as narrow as its electrons' and holes', whose masses depend strongly on the functional and the U, and whose real carriers often hop as small polarons."}}, "run_times": {"this_property": ["r²SCAN+U single point with band energies, 4 runs (26 atoms, 128 k-points, spin-polarised): from 30 s (bands at 52 k-points) to 95 s (bands at 320 k-points) on 16 vCPUs (AMD EPYC), summing to 3.9 min.", "BoltzTraP2, band interpolation and Boltzmann transport (26 atoms, 6 bands, 59 irreducible k-points): 5 s on 4 vCPUs (AMD EPYC).", "Together these used 63 vCPU-minutes."]}}